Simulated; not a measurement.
{"formula": "NbPtZn", "space_group": "Immm", "property": "optical response and colour of a metal", "method": {"name": "r²SCAN", "program": "dft", "known_error": "In our tests on 21 metals, its reflectance near 633 nm missed the measured one by 4 percentage points in the median, but by 19 to 28 in copper, TiN and AuAl₂, and in an earlier test by 38 in VN."}, "notes": ["The spectrum is that of independent particles, without local fields or spin–orbit coupling. The free electrons' damping isn't calculated, but taken as 0.1 eV. The transitions between bands are smeared by 0.1 eV, and their lifetimes, which would smooth peaks and dips, are left out.", "A reflectance is a flat surface's at normal incidence, and the colour is that of its mirror reflection in daylight. They and ε are means over polarisations. The film is free-standing and has that mean ε, and the sunlight is AM1.5G. The sphere is far smaller than the wavelength, and a value for a range is a mean over photon energy.", "The lowest plasmon is taken as the first energy at which ε₁ rises through zero with an ε₂ under 2, or under 5 if that zero is sharp. The strongest peak of energy loss can lie far higher. Over 8 eV ε₁ often grazes zero, so the plasmon can be many eV wide, and another zero could have counted. Its energy hasn't been tested against measurement."], "caution": "The crystal's structure or ground state is in some doubt; see the notes after the results.", "values": {"unscreened_plasma_energy_of_free_electrons_eV": 4.26, "least_unscreened_plasma_energy_over_polarisations_eV": 3.09, "polarisation_of_plasmon_and_onset": "along b", "lowest_plasmon_eV": 14.77, "interband_onset_eV": null, "reflectance_percent": {"450 nm": 57, "550 nm": 60, "633 nm": 63, "650 nm": 64}, "permittivity_at_633_nm": {"ε1": -6.9, "ε2": 36}, "interband_ε2": {"0.5 eV": 42, "0.75 eV": 33, "1 eV": 34, "1.25 eV": 43, "1.5 eV": 43, "2 eV": 34, "3 eV": 19, "5 eV": 12}, "plasmonic_quality_−ε1/ε2_at_633_nm": 0.19, "colour_CIELAB": {"L*": 82, "a*": 1, "b*": 3, "C*": 3}, "sunlight_absorbed_by_an_opaque_piece_percent": 39, "daylight_through_a_10_nm_film_percent": 16, "width_of_hyperbolic_range_eV": 0.0, "absorption_of_a_small_sphere_in_water_um2_per_um3": {"400 to 700 nm": 11, "700 to 1350 nm": 3.0}, "mean_interband_ε2_from_800_to_2500_nm": 38}, "structure": {"cell": {"a": 4.421, "b": 5.286, "c": 7.844}, "sites": [["Nb", "4g", 0, 0.2534, 0], ["Pt", "4i", 0, 0, 0.3282], ["Zn", "4j", 0.5, 0, 0.1629]], "relaxed_in": "r²SCAN", "starting_structure": "a calculated one from the Open Quantum Materials Database"}, "ground_state": {"method": "r²SCAN", "program": "dft", "energy_above_hull_meV_per_atom": 10, "magnetic_order": "none"}, "notes_on_the_results": {"notes": ["The free electrons' plasma energy is 4.26 eV (3.1 along a, 5.9 along b and 3.2 along c). The plasmon is given for light polarised along b, where the crystal conducts best. That polarisation's ε₁ first rises through zero at 1.01 eV, but with an ε₂ of 34 that is too damped to count as a plasmon. The lowest zero that is sharp, or has little loss, is the plasmon at 14.77 eV.", "Up to 8 eV, the mean ε₂ of the transitions between bands has a local peak of 45 at 1.4 eV. For light polarised along b, the ε₂ of the transitions between bands is already over 1 at 0.3 eV, the lowest energy that is looked at, so no onset is given. A clear window, in which it stays under 1 just above the plasmon, is looked for only where the plasmon lies under 5 eV.", "At 633 nm, by axis, ε is −1.6 + 21i along a, −17 + 61i along b and −1.5 + 27i along c. Depending on the polarisation, it reflects 56% along a, 74% along b and 60% along c, a contrast of 18 points.", "The absorption of a small sphere of it in water has no strong, clear peak between 0.5 and 5 eV, but rises to 44 μm² per μm³ by 5 eV. The sphere's plasmon needs ε₁ near −3.5 and a small ε₂.", "From 2.05 eV to 2.98 eV, ε₁ is negative for one polarisation and positive for another, and that is the widest of several such stretches. But to count as hyperbolic it has to be larger in size than ε₂ in both, and no such range is 0.05 eV wide. Within that stretch it comes nearest at 2.52 eV, where ε is 6.2 + 19i along a, −18 + 24i along b and 1.2 + 17i along c.", "The remaining notes are on the crystal's structure and ground state.", "The crystal lies 10 meV per atom above another structure of this formula, one built by analogy with a form of LuPtZn, in space group P6_3/mmc."]}, "run_times": {"this_property": ["r²SCAN single point with independent-particle optics (6 atoms, 640 k-points, 320-point k-mesh for the optics, 93 bands, k·p interpolation between the k-points): 55 s on 4 vCPUs (AMD EPYC)."]}}